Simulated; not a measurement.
{"formula": "Zr4NbC4", "space_group": "I4/m", "property": "optical response and colour of a metal", "method": {"name": "r²SCAN", "program": "dft", "known_error": "In our tests on 21 metals, its reflectance near 633 nm missed the measured one by 4 percentage points in the median, but by 19 to 28 in copper, TiN and AuAl₂, and in an earlier test by 38 in VN."}, "notes": ["The spectrum is that of independent particles, without local fields or spin–orbit coupling. The free electrons' damping isn't calculated, but taken as 0.1 eV. The transitions between bands are smeared by 0.1 eV, and their lifetimes, which would smooth peaks and dips, are left out.", "A reflectance is a flat surface's at normal incidence, and the colour is that of its mirror reflection in daylight. They and ε are means over polarisations. The film is free-standing and has that mean ε, and the sunlight is AM1.5G. The sphere is far smaller than the wavelength, and a value for a range is a mean over photon energy.", "These are the figures of the magnetic order that is given, and can change much with that order. The plasma energy and colour can be far off if the moments are false.", "The lowest plasmon is taken as the first energy at which ε₁ rises through zero with an ε₂ under 2, or under 5 if that zero is sharp. The strongest peak of energy loss can lie far higher. Over 8 eV ε₁ often grazes zero, so the plasmon can be many eV wide, and another zero could have counted. Its energy hasn't been tested against measurement."], "caution": "The crystal's structure or ground state is in some doubt; see the notes after the results.", "values": {"unscreened_plasma_energy_of_free_electrons_eV": 3.67, "least_unscreened_plasma_energy_over_polarisations_eV": 3.47, "polarisation_of_plasmon_and_onset": "none, as they are those of the mean ε", "lowest_plasmon_eV": 19.95, "interband_onset_eV": null, "reflectance_percent": {"450 nm": 40, "550 nm": 43, "633 nm": 48, "650 nm": 48}, "permittivity_at_633_nm": {"ε1": 3.3, "ε2": 16}, "interband_ε2": {"0.5 eV": 46, "0.75 eV": 26, "1 eV": 23, "1.25 eV": 19, "1.5 eV": 14, "2 eV": 16, "3 eV": 12, "5 eV": 9.2}, "colour_CIELAB": {"L*": 72, "a*": 3, "b*": 5, "C*": 5}, "sunlight_absorbed_by_an_opaque_piece_percent": 51, "daylight_through_a_10_nm_film_percent": 33, "width_of_hyperbolic_range_eV": 0.0, "absorption_of_a_small_sphere_in_water_um2_per_um3": {"400 to 700 nm": 15, "700 to 1350 nm": 7.3}, "mean_interband_ε2_from_800_to_2500_nm": 24}, "structure": {"cell": {"a": 7.329, "c": 4.724}, "sites": [["Zr", "8h", 0.1912, 0.3913, 0], ["Nb", "2a", 0, 0, 0], ["C", "8h", 0.0943, 0.708, 0]], "relaxed_in": "r²SCAN", "starting_structure": "a calculated one from the Alexandria database"}, "ground_state": {"method": "r²SCAN", "program": "dft", "energy_above_hull_meV_per_atom": 64, "magnetic_order": "ferromagnetic", "kind_of_order_is_decided_in_this_method": false}, "notes_on_the_results": {"notes": ["The free electrons' plasma energy is 3.67 eV (3.8 across c and 3.5 along c). The mean ε₁ first rises through zero at 1.37 eV, but with an ε₂ of 16 that is too damped to count as a plasmon. The lowest zero that is sharp, or has little loss, is the plasmon at 19.95 eV.", "The mean ε₂ of the transitions between bands is already over 1 at 0.3 eV, the lowest energy that is looked at, so no onset is given. A clear window, in which it stays under 1 just above the plasmon, is looked for only where the plasmon lies under 5 eV.", "At 633 nm, depending on the polarisation, it reflects 51% across c and 42% along c, a contrast of 9 points.", "The absorption of a small sphere of it in water has no strong, clear peak between 0.5 and 5 eV, but rises to 43 μm² per μm³ by 5 eV. The sphere's plasmon needs ε₁ near −3.5 and a small ε₂.", "From 6.55 eV to 6.99 eV, ε₁ is negative for one polarisation and positive for another, and that is the widest of several such stretches. But to count as hyperbolic it has to be larger in size than ε₂ in both, and no such range is 0.05 eV wide. Within that stretch it comes nearest at 6.66 eV, where ε is −0.57 + 8.7i across c and 0.49 + 7.4i along c.", "The remaining notes are on the crystal's structure and ground state.", "The magnetic order is undecided, since the lowest states are too close to rank with confidence. DFT often gives a metal weak moments that the real one lacks, so this one's may not be real."]}, "run_times": {"this_property": ["r²SCAN single point with independent-particle optics (9 atoms, 768 k-points, 65 empty bands, spin-polarised): 22 min on 16 vCPUs (Intel Xeon)."]}}